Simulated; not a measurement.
{"formula": "C9H4CoN2O4", "space_group": "P2_1/c", "property": "relaxed structure and formation energy", "method": {"name": "r²SCAN+rVV10", "program": "dft", "known_error": "On molecular and organic crystals with hydrogen in our tests, none with a Hubbard U, it put 14 formation energies 0.1 eV per atom below their measured enthalpies, and made volumes 5% too small, on average. Its competing phases and elements may have used any of our builds. Put on one zero, their energies agreed within 0.13 meV per atom in nine of ten, but about one magnetic run in fifty ended in another state."}, "notes": ["The hull is built from a list of measured and predicted phases of these elements, in the same method. Most of those were relaxed by a learned potential and then loosely by DFT, which in a few left the potential's cell as it was.", "In our tests the cohesive energies of 22 transition metals missed by 0.4 eV per atom on average, and a compound carries its elements' errors in proportion.", "The formation energy leaves out zero-point energy, which matters with so much hydrogen, and in our tests those of compounds rich in N–H bonds lay 0.06 to 0.19 eV per atom below their measured enthalpies.", "An organic compound can lie far above the hull and still keep, since its bonds change only over high barriers.", "The groups are judged by their atoms' distances, and leave out bonds to metals.", "A label such as C1 counts that element's sites, in the structure's order.", "The formation energy is relative to ferromagnetic fcc Co (lower in r²SCAN+rVV10 than its usual form), graphite, O₂ molecules, N₂ molecules and H₂ molecules.", "Our list of phases has no other structure of this formula, so none was compared.", "Without a U, the gap in r²SCAN+rVV10 of a compound with moments on an open d shell can be several times too narrow.", "r²SCAN+rVV10 can choose the wrong magnetic order, or give one to a crystal that really has none."], "values": {"formation_energy_eV_per_atom": -0.413, "energy_above_hull_meV_per_atom": 174, "cohesive_energy_eV_per_atom": 5.65, "band_gap_eV": 1.83, "gap_is_direct": false, "least_direct_gap_eV": 1.87, "density_g_per_cm3": 2.27, "volume_Å3_per_atom": 9.64, "magnetic_order": "antiferromagnetic", "kind_of_order_is_decided_in_this_method": true, "net_moment_μB_per_formula_unit": 0.0, "covalent_groups_of_non_metals_per_formula_unit": {"C9H4N2O4": 1}, "dimensions_of_bonding": 2, "is_polar": false, "nearest_neighbours_Å": {"N–H": 1.03, "C–H": 1.08, "C–O": 1.23, "C–N": 1.33, "C–C": 1.39, "Co–O": 1.96}, "neighbours": {"Co": "4 O at 1.96 to 2.12 Å and 1 N at 2.03 Å", "C1": "1 H at 1.08 Å and 2 N at 1.33 and 1.34 Å (N–C–N 113°)", "C2 and C3": "2 O at 1.23 to 1.32 Å (122 to 123° apart) and 1 C at 1.48 to 1.49 Å", "C4 and C6": "2 C at 1.39 to 1.41 Å and 1 N at 1.37 to 1.39 Å", "C5 and C7": "3 C at 1.39 to 1.49 Å", "C8 and C9": "1 H at 1.08 Å and 2 C at 1.39 Å (C–C–C 117 to 118°)", "O1": "1 C at 1.32 Å and 2 Co at 2.06 and 2.09 Å", "O2 and O4": "1 C at 1.26 to 1.27 Å and 1 Co at 1.96 to 2.12 Å (C–O–Co 117 to 120°)", "O3": "1 C at 1.23 Å", "N1": "2 C at 1.33 and 1.39 Å (105° apart) and 1 Co at 2.03 Å", "N2": "1 H at 1.03 Å and 2 C at 1.34 and 1.37 Å (C–N–C 108°)", "H1, H3 and H4": "1 C at 1.08 Å", "H2": "1 N at 1.03 Å, facing 1 O at 1.74 Å (N–H···O 170°)"}, "shortest_distances_of_other_pairs_Å": {"Co–Co": 3.61}, "lowest_mixture_of_other_formulas": [{"formula": "C", "share_of_atoms": 0.377}, {"formula": "NH4CH2O2N", "space_group": "Ibam", "share_of_atoms": 0.367, "formation_energy_eV_per_atom": -0.731, "structure_is_from": "the Materials Project"}, {"formula": "CoCO3", "space_group": "R-3c", "share_of_atoms": 0.2, "formation_energy_eV_per_atom": -1.426, "structure_is_from": "the Materials Project"}, {"formula": "N2", "space_group": "P4_2/mnm", "share_of_atoms": 0.033, "formation_energy_eV_per_atom": -0.047, "structure_is_from": "the Materials Project"}, {"formula": "Co3O4", "space_group": "Fd-3m", "share_of_atoms": 0.023, "formation_energy_eV_per_atom": -1.409, "structure_is_from": "the Materials Project"}], "energy_above_that_mixture_meV_per_atom": 174}, "structure": {"cell": {"a": 9.899, "b": 5.936, "c": 15.555, "beta": 122.48}, "sites": [["Co", "4e", 0.0808, 0.2217, 0.3273], ["C", "4e", 0.1287, 0.5926, 0.4681], ["C", "4e", 0.1854, 0.052, 0.7029], ["C", "4e", 0.2524, 0.6196, 0.8058], ["C", "4e", 0.3487, 0.0984, 0.04], ["C", "4e", 0.3503, 0.5028, 0.2901], ["C", "4e", 0.3788, 0.6019, 0.5964], ["C", "4e", 0.3803, 0.7074, 0.3439], ["C", "4e", 0.4693, 0.243, 0.5714], ["C", "4e", 0.472, 0.1525, 0.8179], ["O", "4e", 0.071, 0.0591, 0.7218], ["O", "4e", 0.1381, 0.6223, 0.7135], ["O", "4e", 0.1609, 0.0936, 0.6182], ["O", "4e", 0.2666, 0.0286, 0.3688], ["N", "4e", 0.1898, 0.098, 0.9591], ["N", "4e", 0.2364, 0.7172, 0.548], ["H", "4e", 0.0066, 0.6465, 0.4181], ["H", "4e", 0.2126, 0.6324, 0.0701], ["H", "4e", 0.4467, 0.084, 0.5323], ["H", "4e", 0.4497, 0.1921, 0.2757]], "relaxed_in": "r²SCAN+rVV10", "before_relaxation": {"source": "a measured one from the Crystallography Open Database", "space_group": "P2_1/c", "cell": {"a": 10.063, "b": 5.947, "c": 15.997, "beta": 123.26}, "sites": [["Co", "4e", 0.0786, 0.2239, 0.3268], ["C", "4e", 0.1306, 0.5894, 0.4691], ["C", "4e", 0.1861, 0.0497, 0.7048], ["C", "4e", 0.253, 0.6184, 0.8082], ["C", "4e", 0.3504, 0.0996, 0.0407], ["C", "4e", 0.3514, 0.5054, 0.2911], ["C", "4e", 0.3783, 0.5969, 0.5968], ["C", "4e", 0.3802, 0.7093, 0.3449], ["C", "4e", 0.47, 0.244, 0.5705], ["C", "4e", 0.4721, 0.1464, 0.8178], ["O", "4e", 0.0744, 0.0597, 0.7238], ["O", "4e", 0.1389, 0.6189, 0.7169], ["O", "4e", 0.1599, 0.0869, 0.6218], ["O", "4e", 0.2656, 0.0252, 0.37], ["N", "4e", 0.1913, 0.0984, 0.9589], ["N", "4e", 0.236, 0.7109, 0.5491], ["H", "4e", 0.032, 0.638, 0.428], ["H", "4e", 0.216, 0.663, 0.067], ["H", "4e", 0.452, 0.108, 0.534], ["H", "4e", 0.453, 0.212, 0.279]]}}, "measured": ["Measured at an unlisted temperature: a = 10.063 Å, b = 5.947 Å, c = 15.997 Å and β = 123.26° (Wei et al., CrystEngComm, 2009; COD 7200417). The relaxed volume is 3.7% smaller. In the measured cell, the relaxed fractional coordinates put every atom but H within 0.08 Å of its measured place, and every H within 0.22 Å. A measured place of H is often rough, above all where it was found with X-rays, which hardly see H and put it too near the atom that it is bonded to."], "notes_on_the_results": {"notes": ["DFT reaches this structure both by itself and after a learned potential has taken the relaxation's first steps. No distortion of lower symmetry was looked for, except any that an order of spins or orbitals brings, so the crystal may be unstable against one.", "Through its 4 O and 1 N, Co shares corners with 2 Co (Co–O–Co 121°). That count leaves out C.", "The strongest bonds, judged by their lengths, form layers, and the shortest contact between those is O–H at 1.74 Å. Between atoms other than H it is O–N at 2.76 Å.", "The band gap is indirect, from Γ to the zone-boundary point k = (0, 0.5, 0). The least direct gap lies at Γ. Here k is in the reciprocal axes of the conventional cell."]}, "run_times": {"relaxation_and_ground_state": ["The learned potential PET-OMat, first guess at the structure, which DFT may not use (80 atoms): 56 s on 4 vCPUs (AMD EPYC).", "r²SCAN+rVV10 single point, 17 runs: from 8 s (80 atoms, 8 k-points, light settings) to 32 s (160 atoms, 4 k-points, spin-polarised, light settings) on 16 vCPUs (AMD EPYC), summing to 6.2 min.", "r²SCAN+rVV10 relaxation, 6 runs (80 atoms, spin-polarised): from 22 s (12 k-points, 2 steps) to 3.1 min (60 k-points, 4 steps) on 16 vCPUs (AMD EPYC), summing to 9.1 min.", "r²SCAN+rVV10 single point with band energies, 2 runs (80 atoms, 60 k-points, spin-polarised): 1.8 min (bands at 19 k-points) and 2.2 min (bands at 43 k-points) on 16 vCPUs (AMD EPYC).", "Together these used 5.2 vCPU-hours."]}}